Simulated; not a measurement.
{"formula": "C14H11Cl2N", "space_group": "P2_1", "property": "orbital make-up of the electronic states", "method": {"name": "r²SCAN+rVV10, with Löwdin's projections of the states", "program": "our DFT code", "known_error": "In our tests on 61 crystals, our DFT code and VASP agreed within 0.05 eV on a centre and 1 point on a share nine times in ten, but another choice of orbitals often changes a share by 10 to 60% of itself, and typically moves a centre by 0.1 eV, or by 0.3 for an early metal's d and 0.7 for a metal's p."}, "notes": ["Our DFT code projects the states on free atoms' orbitals, made orthogonal by Löwdin's method, and our own script averages over energy, so counts and shares are approximate.", "A shell's centre is the mean energy of the middle 80% of its filled states, over all its element's atoms, and its marks are the means around their 10% and 90% points. Its count includes its share of the bonds, so a formally empty shell has one too.", "What a shell has below the lowest energy that is counted, as in the 2s bands of N, O and F, is left out, so its count can be short.", "Energies are from the valence-band top, and states are counted down to −12 eV. A shell may have gaps between its marks, so its centre is a mean and needn't be a level. Weight in a distant band can pull a mark far out, and the centre too.", "The shares of the highest filled and the lowest empty state are means over any states that are degenerate with them. Those within 0.3 eV can differ, since a flatter band nearby can outweigh that state.", "The rest of the states lies in shells that aren't named, such as most elements' outer s, or in no orbital, as between the atoms.", "The remaining notes are on the crystal's structure and ground state.", "In a crystal of molecules, the gap in r²SCAN+rVV10 was typically 35 to 45% narrower than by G₀W₀ in our tests."], "structure": {"cell": {"a": 9.984, "b": 4.656, "c": 12.555, "beta": 97.47}, "sites": [["C", "2a", 0.0137, 0, 0.248], ["C", "2a", 0.0864, 0.7108, 0.7951], ["C", "2a", 0.1006, 0.7975, 0.903], ["C", "2a", 0.1784, 0.6556, 0.2377], ["C", "2a", 0.1751, 0.5367, 0.3401], ["C", "2a", 0.1717, 0.8425, 0.7292], ["C", "2a", 0.1946, 1.0008, 0.9435], ["C", "2a", 0.2722, 0.3407, 0.3823], ["C", "2a", 0.279, 0.5611, 0.1785], ["C", "2a", 0.2693, 0.0416, 0.768], ["C", "2a", 0.2798, 0.1174, 0.8756], ["C", "2a", 0.3759, 0.3649, 0.2213], ["C", "2a", 0.3754, 0.2529, 0.3243], ["C", "2a", 0.4798, 0.0407, 0.3704], ["H", "2a", 0.0247, 0.9735, 0.3351], ["H", "2a", 0.0348, 0.7022, 0.9556], ["H", "2a", 0.0937, 0.59, 0.3859], ["H", "2a", 0.202, 0.0663, 0.0269], ["H", "2a", 0.267, 0.2507, 0.4615], ["H", "2a", 0.2816, 0.6462, 0.0985], ["H", "2a", 0.3357, 0.1336, 0.7156], ["H", "2a", 0.4537, 0.2977, 0.1738], ["H", "2a", 0.4383, 0.8228, 0.3665], ["H", "2a", 0.4335, 0.5435, 0.6742], ["H", "2a", 0.5157, 0.0873, 0.4546], ["N", "2a", 0.0856, 0.8575, 0.189], ["Cl", "2a", 0.1608, 0.7593, 0.593], ["Cl", "2a", 0.4024, 0.3632, 0.9253]], "relaxed_in": "r²SCAN+rVV10", "starting_structure": "a measured one from the Crystallography Open Database"}, "values": {"filled_shells": {"C 2p": {"electrons_per_atom": 2.8, "centre_eV": -5.02, "lower_mark_eV": -9.5, "upper_mark_eV": -1.2}, "H 1s": {"electrons_per_atom": 0.7, "centre_eV": -5.77, "lower_mark_eV": -10.0, "upper_mark_eV": -3.0}, "N 2p": {"electrons_per_atom": 3.5, "centre_eV": -3.47, "lower_mark_eV": -8.3, "upper_mark_eV": -0.8}, "Cl 3p": {"electrons_per_atom": 5.1, "centre_eV": -3.76, "lower_mark_eV": -7.0, "upper_mark_eV": -2.0}}, "shares_within_0.3_eV_of_the_valence_band_top_percent": {"C 2p": 82, "N 2p": 10, "Cl 3p": 4, "H 1s": 3, "the rest": 1}, "shares_within_0.3_eV_of_the_conduction_band_bottom_percent": {"C 2p": 76, "N 2p": 16, "Cl 3p": 3, "H 1s": 1, "the rest": 4}, "shares_of_the_highest_filled_state_percent": {"C 2p": 85, "N 2p": 9, "H 1s": 3, "Cl 3p": 2, "the rest": 1}, "shares_of_the_lowest_empty_state_percent": {"C 2p": 77, "N 2p": 16, "Cl 3p": 3, "H 1s": 1, "the rest": 4}}, "ground_state": {"method": "r²SCAN+rVV10", "program": "our DFT code", "energy_above_hull_meV_per_atom": 238, "magnetic_order": "none"}, "notes_on_the_results": {"notes": ["The remaining notes are on the crystal's structure and ground state.", "Its volume ends 7% smaller than in the measured structure from which it began. The calculation leaves out thermal and zero-point expansion."]}, "run_times": {"this_property": ["Our DFT code, r²SCAN+rVV10 single point with density of states (56 atoms, 54 k-points, 360-point k-mesh for the density of states): 2.1 min on 16 vCPUs (AMD EPYC)."]}}